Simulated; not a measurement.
{"formula": "LaPdGa6", "space_group": "P4/mmm", "property": "phonon-limited electrical resistivity", "method": {"name": "Harmonic phonons and their coupling to the electrons by linear response in r²SCAN, without spin–orbit coupling, and then the Boltzmann equation, whose result our own script scales to the converged plasma energy", "program": "dft", "known_error": "In our tests it gave 0.35 to 1.6 times the measured resistivities of 37 compounds, and typically 0.85 times."}, "notes": ["The mesh of phonons stands for a supercell 12 Å wide. The electrons' smearing of 0.4 eV, with which the phonons were calculated, can hide a weak charge-density wave. For the sums over the Fermi surface, the phonons and their coupling were interpolated onto a much denser mesh.", "The resistivity that is given without an axis is the inverse of the conductivity's mean over directions, the mean free path is a mean too, and the plasma energy a root mean square.", "In our tests on 20 superconductors, λ in r²SCAN was typically 1.5 times the value inferred from experiment."], "structure": {"cell": {"a": 4.386, "c": 7.888}, "sites": [["La", "1a", 0, 0, 0], ["Pd", "1b", 0, 0, 0.5], ["Ga", "2h", 0.5, 0.5, 0.1536], ["Ga", "4i", 0, 0.5, 0.3298]], "relaxed_in": "r²SCAN", "starting_structure": "a calculated one from the Materials Project"}, "values": {"resistivity_300K_microohm_cm": 24, "resistivity_by_axis_300K_microohm_cm": {"a": 20, "c": 45}, "resistivity_rise_300K_percent_per_K": 0.35, "resistivity_77K_microohm_cm": 4.6, "resistivity_of_8nm_wire_along_best_of_three_axes_300K_microohm_cm": 37, "current_weighted_mean_free_path_300K_nm": 8.0, "drude_lifetime_300K_fs": 9.1, "electronic_thermal_conductivity_by_wiedemann_franz_300K_W_per_m_K": 31, "plasma_energy_eV": 4.7, "plasma_energy_by_axis_eV": {"a": 5.2, "c": 3.5}, "root_mean_square_fermi_speed_1e6_m_per_s": 0.75, "states_of_both_spins_at_fermi_level_per_eV_per_atom": 0.29, "electron_phonon_coupling_lambda": 0.47, "transport_electron_phonon_coupling": 0.45, "phonon_energy_below_which_half_of_the_transport_coupling_lies_meV": 11, "phonon_energy_below_which_half_of_the_resistivity_at_77K_lies_meV": 9.7}, "ground_state": {"method": "r²SCAN", "program": "dft", "energy_above_hull_meV_per_atom": 0, "magnetic_order": "none"}, "notes_on_the_results": {"notes": ["In μΩ cm, the resistivity is 1207 times the transport coupling, λ_tr, over the square of the plasma energy in eV, times 0.97 for how fully 300 K excites the phonons, and times 1.01 for the rest: the current favours the states that scatter least, and the bands change within kT of the Fermi level. The rise with temperature and the value at 77 K are by Ziman's formula, which at 77 K lay 10 to 80% above the full Boltzmann equation in our tests.", "The wire is a square one along a, the best of three directions at right angles, whose walls scatter every electron diffusely. Wires in other directions may differ: in our two tests on cubic metals, they gave up to 7% more in NiAl, and about twice as much in ReO₃.", "The mean free path isn't scaled to the converged plasma energy, and its convergence with the mesh for the Fermi surface wasn't checked. With an eighth of the points on the mesh for the Fermi surface, the resistivity comes out 1% lower, and the wire's differs by under 1%. The full mesh's density of states is within 3% of the converged one. The phonons' own mesh wasn't refined. At q = (0, 0, 0.5), q = (0.5, 0, 0.5) and q = (0.5, 0.5, 0.5) in the reciprocal axes of the cell that is given, where a distortion would double the primitive cell, the phonons are merely interpolated, so an instability there could be missed."]}, "run_times": {"this_property": ["r²SCAN single point, 2 runs (8 atoms): 6 s (64 k-points) and 16 s (576 k-points) on 4 vCPUs (AMD EPYC).", "r²SCAN relaxation (8 atoms, 294 k-points, 5 steps): 18 s on 4 vCPUs (AMD EPYC).", "r²SCAN DFPT electron–phonon coupling with its ground state, Boltzmann resistivity and Eliashberg equations (8 atoms, 216 k-points, 8-point q-mesh, 4,096-point fine k- and q-mesh): 37 min on 60 vCPUs (Intel Xeon).", "Together these used 37 vCPU-hours."]}}